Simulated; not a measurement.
{"formula": "Ge4SeS3", "space_group": "P-1", "property": "a dopant's or impurity's charge states, levels and formation energy", "of": {"defect": "I on S's site", "site": ["S", "2i", 0.1939, 0.2135, 0.657]}, "series": ["Guests on S's site in Ge4SeS3 (P-1)", "I on S's site in different crystals"], "results": {"r²SCAN+rVV10": {"method": {"name": "r²SCAN+rVV10 supercell at one k-point, searched from several starting structures in PBEsol, corrected for its size, and set against HSE06's band edges, with the energies of the states that are stable or nearly so from a larger supercell of 144 atoms at four k-points", "program": "VASP 6.6.1 for the supercells and the alignment of the band edges, and our DFT code for the host's permittivities, gap in HSE06 and competing phases, with our own scripts for the search, the relaxations and the size correction", "known_error": "As it's run here, 16 levels of single donors were 0.12 eV from measured ones on average, or 39% of their mean depth. It gave no value for 4 more, which may be the harder ones. The tests of the method as it's run here weren't blind: the calculation, and our rules for which values count, were refined after results on those cases had been seen, though nothing was fitted to them. With earlier builds and no larger supercell, a blind test missed our pass mark on 20 donors, whose depths were 0.15 eV from measured ones on average (75% of the mean depth). Formation energies were checked only for 8 interstitial 3d metals in Si, and were 0.43 eV (16%) from measured ones on average, and mostly too low.", "formation_energies": "They are VASP's, all raised by 0.02 eV, which is our DFT code's difference from it on single points at a charge of +1, each with its own elements. That is because VASP's PAW files here are lighter."}, "values": {"host_band_gap_in_HSE06_eV": 1.62, "stable_charges": [1, 0], "further_charges_may_be_stable": true, "transition_levels": [{"charges": "+1/0", "rests_on": "a hydrogen-like model with r²SCAN's band mass", "above_valence_band_eV": 1.59, "below_conduction_band_eV": 0.03, "kind": "shallow donor"}], "formation_energy_with_fermi_level_at_valence_band_top_eV": {"+1": 0.86, "0": 2.45}, "formation_energy_with_fermi_level_in_mid_gap_eV": 1.67, "growth_for_these_energies": {"favours_the_defect": "most", "chemical_potentials_from_elements_at_0_K_eV": {"I": -1.06, "S": -0.6}, "in_equilibrium_with": ["the phases into which the crystal would decompose, in its place", "elemental Ge", "I₂ gas at 1000 K and 1 bar", "solid GeS₂ from the Materials Project"]}}, "bader_charges": {"method": "Bader's partition of r²SCAN+rVV10's density in our DFT code, on VASP's structures and spins, in units of e. They are usually much smaller than formal charges.", "by_the_cell's_charge": {"+1": {"guest": -0.33, "atom_that_it_replaces": -0.86, "nearest_neighbours": [{"element": "Ge", "count": 3, "mean_charge": 0.8, "in_the_perfect_crystal": 0.82}]}}}, "second_code": {"method": "Our DFT code repeated the stable states in r²SCAN+rVV10 as single points on VASP's structures and spins, with its own PAW files and its own energies of the elements. It then searched each for a lower electronic state, with the spin free and the atoms held. The structures, the band edges, any change in a larger supercell and any hydrogen-like estimate are taken from the first calculation, so those aren't checked.", "formation_energy_from_the_elements_in_mid_gap": {"VASP_eV": 1.2, "dft_eV": 1.21, "difference_as_percent": 1.3}, "search_by_charge": {"+1": "It found no state more than 0.05 eV lower."}}}, "HSE06": {"method": {"name": "HSE06 supercell at one k-point, with the atoms relaxed from where r²SCAN+rVV10 left them after a search in PBEsol, and corrected for its size, with r²SCAN+rVV10's changes of energy in a larger supercell of 144 atoms at four k-points", "program": "Our DFT code, after the semilocal runs in VASP 6.6.1, with our own scripts for the search, the relaxations and the size correction", "known_error": "As it's run here, 19 levels of single donors were 0.10 eV from measured ones on average, or 32% of their mean depth. It gave no value for 1 more, which may be the harder ones. The tests of the method as it's run here weren't blind: the calculation, and our rules for which values count, were refined after results on those cases had been seen, though nothing was fitted to them. With an earlier build of VASP, no larger supercell and the atoms held, a blind test missed our pass mark on 20 donors, whose depths were 0.13 eV from measured ones on average (59% of the mean depth)."}, "values": {"host_band_gap_eV": 1.64, "stable_charges": [1, 0], "further_charges_may_be_stable": true, "transition_levels": [{"charges": "+1/0", "above_valence_band_eV": 1.44, "below_conduction_band_eV": 0.2, "doubt": "One of its states may have a widely spread carrier, so it is less sure"}]}}, "DD-RSH-CAM": {"method": {"name": "DD-RSH-CAM supercell at one k-point, with the atoms relaxed from where r²SCAN+rVV10 left them after a search in PBEsol, and corrected for its size, with r²SCAN+rVV10's changes of energy in a larger supercell of 144 atoms at four k-points", "program": "Our DFT code, after the semilocal runs in VASP 6.6.1, with our own scripts for the search, the relaxations and the size correction", "known_error": "As it's run here, 20 levels of single donors were 0.15 eV from measured ones on average, or 50% of their mean depth, and mostly too deep. The tests of the method as it's run here weren't blind: the calculation, and our rules for which values count, were refined after results on those cases had been seen, though nothing was fitted to them. With an earlier build of VASP, no larger supercell and the atoms held, a blind test missed our pass mark on 17 donors, whose depths were 0.19 eV from measured ones on average (79% of the mean depth)."}, "values": {"host_band_gap_eV": 1.57, "stable_charges": [1, 0], "further_charges_may_be_stable": true, "transition_levels": [{"charges": "+1/0", "above_valence_band_eV": 1.34, "below_conduction_band_eV": 0.23, "doubt": "One of its states may have a widely spread carrier, so it is less sure"}]}}}, "formation_energy_from_the_elements_in_mid_gap": {"about": "The guest comes from its element at 0 K, and any atom that it replaces returns to its own, so no compound limits their chemical potentials. The Fermi level is in the middle of HSE06's gap, and each method has its own lowest charge there. The elements have r²SCAN's structures and magnetic orders in each method, but for weak moments and moves worth under 0.05 eV, and any change that r²SCAN found in a larger supercell is added in each. Unless it's noted otherwise, the r²SCAN and rev-vdW-DF2 values are VASP's, shifted by our DFT code's difference from it on single points in r²SCAN. The HSE06 value comes from the same code and supercells as its levels, with no dispersion forces. The rev-vdW-DF2 value comes from single points in VASP on r²SCAN's structures and spins, at each charge within 0.5 eV of the lowest in r²SCAN. HSE06's and rev-vdW-DF2's formation energies haven't been checked against measurements.", "r²SCAN+rVV10": {"program": "VASP, shifted towards our DFT code", "charge": 1, "energy_eV": 1.21}, "HSE06": {"program": "our DFT code", "charge": 1, "energy_eV": 1.12, "by_charge_with_fermi_level_at_valence_band_top_eV": {"+1": 0.3, "0": 1.74}}, "rev-vdW-DF2": {"program": "VASP, shifted towards our DFT code", "charge": 1, "energy_eV": 1.07}, "agreement": {"on_the_sign": "they agree", "spread_eV": 0.14, "spread_as_percent_of_the_mean_size": 12}}, "explaining_quantities": {"about": "These are for the first supercell, and the charges that came out stable, except those whose energy is only an estimate. Each functional relaxes from the last one's structure, and stops once it's predicted to gain under 8 meV more (16 in r²SCAN, after its first step), so distances may be a few hundredths of an Å off its own minimum, or still the last one's. One k-point can split bonds that should be equal, by as much as 6% for a soft centre in a narrow gap, and so a splitting of that size doesn't show a real distortion. A guest's move off its site may be false too. Orbitals are Kohn–Sham ones at the supercell's one k-point, which misses the band edges, and count from that functional's own valence-band top with no correction for the cell's charge, so they aren't transition levels. The nearest atoms needn't all be bonded.", "host_band_edges_on_r²SCAN+rVV10's_structure_with_the_mean_potentials_aligned": {"r²SCAN+rVV10": {"valence_band_top_eV": 0.0, "conduction_band_bottom_eV": 1.24}, "HSE06": {"valence_band_top_eV": -0.19, "conduction_band_bottom_eV": 1.43}}, "host_static_permittivity_in_r²SCAN_principal_values": [16.8, 17.2, 20.9], "r²SCAN+rVV10": {"moments_and_shares": "within VASP's atomic spheres", "nearest_atoms_of_the_replaced_atom_Å": {"Ge": [2.42, 2.42, 2.45]}, "by_charge": {"+1": {"nearest_atoms_Å": {"Ge": [2.79, 2.84, 3.16, 3.44, 3.45, 3.48]}, "guest_off_its_site_Å": 0.1, "largest_move_of_a_host_atom_Å": 0.64, "the_cell's_moment_μB": 0, "highest_filled_orbital": {"eV": -0.23, "percent_on_the_guest": 1}, "lowest_empty_orbital": {"eV": 1.28, "percent_on_the_guest": 3}}}}, "HSE06": {"moments_and_shares": "Hirshfeld's and Voronoi's, in our DFT code", "nearest_atoms_of_the_replaced_atom_Å": {"Ge": [2.42, 2.42, 2.44]}, "by_charge": {"+1": {"nearest_atoms_Å": {"Ge": [2.83, 3.17, 3.42, 3.43, 3.47]}, "guest_off_its_site_Å": 0.13, "largest_move_of_a_host_atom_Å": 0.66, "the_cell's_moment_μB": 0, "highest_filled_orbital": {"eV": -0.24, "percent_on_the_guest": 1}, "lowest_empty_orbital": {"eV": 1.67, "percent_on_the_guest": 2}}, "0": {"nearest_atoms_Å": {"Ge": [2.83, 2.9, 3.15, 3.39, 3.4, 3.46]}, "guest_off_its_site_Å": 0.14, "largest_move_of_a_host_atom_Å": 0.62, "the_cell's_moment_μB": 1, "moment_on_the_guest_μB": 0.02, "highest_filled_orbital": {"eV": 1.32, "percent_on_the_guest": 2}, "lowest_empty_orbital": {"eV": 1.61, "percent_on_the_guest": 2}}}}, "DD-RSH-CAM": {"moments_and_shares": "Hirshfeld's and Voronoi's, in our DFT code", "nearest_atoms_of_the_replaced_atom_Å": {"Ge": [2.42, 2.42, 2.45]}, "by_charge": {"+1": {"nearest_atoms_Å": {"Ge": [2.81, 2.84, 3.18, 3.42, 3.43, 3.47]}, "guest_off_its_site_Å": 0.13, "largest_move_of_a_host_atom_Å": 0.67, "the_cell's_moment_μB": 0, "highest_filled_orbital": {"eV": -0.23, "percent_on_the_guest": 1}, "lowest_empty_orbital": {"eV": 1.62, "percent_on_the_guest": 2}}, "0": {"nearest_atoms_Å": {"Ge": [2.84, 2.9, 3.16, 3.39, 3.4, 3.46]}, "guest_off_its_site_Å": 0.14, "largest_move_of_a_host_atom_Å": 0.63, "the_cell's_moment_μB": 1, "moment_on_the_guest_μB": 0.02, "highest_filled_orbital": {"eV": 1.17, "percent_on_the_guest": 2}, "lowest_empty_orbital": {"eV": 1.56, "percent_on_the_guest": 2}}}}}, "structure": {"host": {"relaxed_in": "r²SCAN+rVV10", "relaxed_by": "our DFT code", "cell": {"a": 5.773, "b": 5.773, "c": 11.269, "alpha": 101.96, "beta": 101.63, "gamma": 101.46}, "sites": [["Ge", "2i", 0.1141, 0.2519, 0.1172], ["Ge", "2i", 0.2436, 0.6238, 0.6297], ["Ge", "2i", 0.2426, 0.8629, 0.371], ["Ge", "2i", 0.3783, 0.2491, 0.8775], ["Se", "2i", 0.299, 0.2985, 0.3499], ["S", "2i", 0.1939, 0.2135, 0.657], ["S", "2i", 0.2077, 0.6946, 0.1495], ["S", "2i", 0.2966, 0.8087, 0.8512]], "starting_structure": "an ordered model of a disordered alloy, made by putting other elements into a structure from the Materials Project or the Crystallography Open Database and relaxing it with the learned potential PET-OMat"}, "defect_in_r²SCAN+rVV10": {"supercell_vectors_Å": [[2.353, -11.303, 0.0], [-11.546, -0.059, -0.001], [-3.515, 2.827, -10.665]], "the_16_nearest_atoms_from_the_guest_by_charge_Å": {"+1": [["Ge", -0.19, 2.78, -0.17], ["Ge", -2.81, -0.38, -0.18], ["Ge", 0.8, -0.6, 3.0], ["Ge", 1.05, -3.27, -0.17], ["Ge", 3.43, -0.33, -0.16], ["Ge", 1.34, -1.11, -3.01], ["S", -2.89, 0.02, 2.19], ["S", -0.55, 2.86, 2.2], ["Se", -2.32, -2.84, 0.03], ["Se", 2.33, 2.86, 0.03], ["Se", 1.19, 1.42, -3.24], ["S", 0.67, -2.92, 2.24], ["S", -1.04, -1.49, -3.31], ["S", 3.04, 0.02, 2.24], ["Ge", -2.09, 1.79, -2.98], ["Se", -3.42, 2.8, 0.01]]}}}, "notes": {"on all the methods": ["Charges from +1 to −1 were calculated, in a supercell of 64 atoms whose images lie 11.5 Å apart. There, at one mean-value k-point, away from Γ, VASP relaxed 39 defect structures with PBEsol, and then, with r²SCAN+rVV10, the best at each charge that the defect held. A relaxation stops, often at its first step in the second functional, once it is predicted to gain under 4 meV more in the first or 8 meV in the second (16 after its first step), and that gain is counted. One that runs out of steps may have up to 50 meV left. The size correction (after Kumagai and Oba) uses a static permittivity of 17 to 21 by axis. Of the structures in PBEsol, 4 began from random distortions on the reported site, at a charge of +1. Where PBEsol left other forms near the best there, the lowest few were relaxed in r²SCAN+rVV10 too. That stage found no clearly lower state that is counted. Each of three sites of S had its own search through the charges. The numbers here are for the site S1, on which the defect costs least in r²SCAN+rVV10, to within 0.05 eV, at a charge of +1.", "At a charge of −1 the extra electrons spread widely from each of the search's usual starting structures that settled in PBEsol, whose conduction band lies too low. So four distorted starting structures were relaxed again at a k-point where that band lies 0.52 eV higher. None gave a settled structure with those electrons localised in the gap. A DX centre isn't ruled out.", "The levels on the other sites are only for information, and are from r²SCAN+rVV10's energies in the first supercell, counted from HSE06's valence-band top. On S2 it costs 0.03 eV more in mid-gap, and has (+1/0) shallow, about 0.031 eV from the conduction-band bottom by a hydrogen-like model. On S3 it costs 0.02 eV more in mid-gap, and has (+1/0) shallow, about 0.031 eV from the conduction-band bottom by a hydrogen-like model.", "Only the nearest neighbours are listed, so longer bonds may be left out.", "An element's sites are numbered in the order in which the structure lists them.", "Every value leaves out spin–orbit coupling, which in r²SCAN+rVV10 hardly changes the host's gap.", "The host was relaxed with its symmetry kept. On a coarser k-mesh that both codes took, VASP's gap with the supercell's PAW files differs from our DFT code's in HSE06 by +0.005 eV (+0.3%), and in DD-RSH-CAM by +0.045 eV (+2.9%). The conduction-band bottom is set by our DFT code's gap, so depths below it from VASP's cells would change by as much against VASP's own.", "DD-RSH-CAM's share of exact exchange comes from the electronic permittivity in r²SCAN, and wasn't made self-consistent. Fitted to the screening in the random-phase approximation on r²SCAN's bands, its inverse range is 1.26 Å⁻¹.", "The search can still miss a lower structure. In 91 settled defects of a random sample, twelve further random starting structures at each charge that they held lowered the least energy at some Fermi level by over 0.1 eV in 11, in r²SCAN's first supercell. The median of those falls was 0.4 eV (17% of the gap), and the largest 1.9 eV. Counting unstable charges too, 27 of 424 states fell by over 0.1 eV. This record's values include no such further random structures.", "To scale any error here, 0.1 eV is 6.2% of this crystal's gap in HSE06. The tests and other runs of ours that the methods' notes cite mostly used earlier builds of the programs."], "on r²SCAN+rVV10": ["Aligned by the mean electrostatic potential, HSE06's valence-band top lies 0.19 eV below r²SCAN+rVV10's, and its conduction-band bottom 0.19 eV above r²SCAN+rVV10's, whose gap is 1.24 eV with the supercell's settings. Unless it is said below, a deep level stays put while those edges move, so its depth changes by that edge's shift.", "With r²SCAN+rVV10, VASP also relaxed the states that are stable or nearly so in a larger supercell, of 144 atoms whose images lie 15.3 Å apart, and corrected them likewise. That changed their energies by −0.01 eV at +1. In that cell they and the perfect crystal were last relaxed with four k-points in place of one, which by itself changed their energies by up to 0.01 eV. The results include those changes, while the structures are the first cell's. Any other charge takes the change of the nearest one that was repeated. Counting from the valence-band top, the first cell alone gave (+1/0) shallow, about 0.031 eV from the conduction-band bottom by a hydrogen-like model.", "The level (+1/0) is shallow: no deeper state of its electron was found by a search that began in PBEsol, and a hydrogen-like model with a calculated band mass of 0.75 free-electron masses binds it by roughly 0.031 eV.", "At a charge of +1, it has 3 Ge at 2.79 to 3.16 Å, where S had 3 Ge at 2.41 to 2.45 Å.", "These energies put the crystal 27 meV per atom above its competing phases of other formulas, which is within the functional's error, so it is taken as level with them, which narrows the chemical potentials' range or fixes them.", "I₂ is taken as no richer than at 1000 K and 1 bar, and all else is at 0 K.", "The supercell's shape and volume were held, and the strain around this I reaches its images, so the formation energies may be too high or too low.", "The chemical potentials rest on energies at 0 K in r²SCAN+rVV10, by our DFT code, of the elements, the host and any competing phases, each relaxed within its symmetry and searched for lower magnetic states in small cells. Those phases were picked from lists of known and predicted crystals by earlier calculations and learned potentials' estimates, so one may have been missed. Unmeasured cells that seem to be only the host with a little of the guest weren't counted."], "on HSE06": ["Our DFT code then relaxed the perfect cell and two of the defect's structures in HSE06, on the same lattice but without dispersion forces. The perfect cell's atoms moved by up to 0.02 Å, which gained 0.02 eV, and the defect's structures were given the same moves beforehand. The valence-band top and the gap of 1.64 eV are HSE06's by our DFT code for the crystal's own cell, whose atoms were relaxed likewise, but on a k-mesh and with its symmetry kept. That widened the gap by 0.02 eV.", "A carrier is widely spread in the hybrid. Such an electron's level is less sure.", "At each structure's end our DFT code searched for a lower electronic state, with the net spin free. The atoms were held in that search, so it can miss a state that is lower only once they have moved. For the states that count it found none more than 0.03 eV lower.", "With r²SCAN+rVV10, VASP also relaxed the states that are stable or nearly so in a larger supercell, of 144 atoms whose images lie 15.3 Å apart, and corrected them likewise. That changed their energies by −0.01 eV at +1. In that cell they and the perfect crystal were last relaxed with four k-points in place of one, which by itself changed their energies by up to 0.01 eV. HSE06 wasn't run in that cell, and its energies at those charges are given the same changes. Any other charge takes the change of the nearest one that was repeated.", "As the Fermi level rises through the gap, the defect's charge goes from +1 to 0. (+1/0) lies 1.44 eV above the valence-band top and 0.20 eV below the conduction-band bottom. No negative state was found to be stable in the gap.", "Counting from the valence-band top, the study from r²SCAN+rVV10's energies, in HSE06's gap of 1.62 eV on r²SCAN's structure, has (+1/0) shallow, about 0.031 eV from the conduction-band bottom by a hydrogen-like model.", "At a charge of +1, it has 3 Ge at 2.80 to 3.17 Å, where S had 3 Ge at 2.41 to 2.44 Å. At a charge of 0, with one unpaired electron, it has 6 Ge at 2.83 to 3.46 Å, where S had 6 Ge at 2.41 to 3.54 Å.", "The defect's own relaxation in HSE06 gained 0.02 eV at +1 and 0.02 eV at 0. At a charge of 0 a carrier has a wide orbital, which in so small a cell gains up to 0.09 eV too much by exchange with itself, so it may be bound that much less.", "The following capture's numbers are only for information, and aren't settled, since a carrier has a wide orbital, which so small a cell confines. At a charge of 0 the defect can capture a hole from the valence-band top, which frees 1.44 eV. The atoms then move, by 2.1 amu^½ Å in mass-weighted distance, and give 0.13 eV to phonons, so the emission peaks at 1.30 eV. Of that relaxation, 0.05 eV is the correction for the cell's size, mostly for the ions' polarisation beyond it. The motion and its forces are only those within the cell. By the forces that set off that motion, the phonons' mean energy is 21 meV, and so the Huang–Rhys factor is 6.3. That makes the band 0.13 eV wide at half its height in the cold, and 0.20 eV at 300 K. The two states' parabolas cross 3.2 eV up, which is the classical barrier to capture without light. Any error in HSE06's gap passes into these energies."], "on DD-RSH-CAM": ["Our DFT code then relaxed the perfect cell and two of the defect's structures in DD-RSH-CAM, on the same lattice but without dispersion forces. The perfect cell's atoms moved by up to 0.01 Å, which gained 0.01 eV, and the defect's structures were given the same moves beforehand. The valence-band top and the gap of 1.57 eV are DD-RSH-CAM's by our DFT code for the crystal's own cell, whose atoms were relaxed likewise, but on a k-mesh and with its symmetry kept. That widened the gap by 0.01 eV. DD-RSH-CAM's share of exact exchange falls from 100% at short range to 9% at long range, which is the inverse of the crystal's electronic permittivity, and is half way between at 0.4 Å.", "A carrier is widely spread in the hybrid. Such an electron's level is less sure.", "At each structure's end our DFT code searched for a lower electronic state, with the net spin free. The atoms were held in that search, so it can miss a state that is lower only once they have moved. For the states that count it found none more than 0.03 eV lower.", "With r²SCAN+rVV10, VASP also relaxed the states that are stable or nearly so in a larger supercell, of 144 atoms whose images lie 15.3 Å apart, and corrected them likewise. That changed their energies by −0.01 eV at +1. In that cell they and the perfect crystal were last relaxed with four k-points in place of one, which by itself changed their energies by up to 0.01 eV. DD-RSH-CAM wasn't run in that cell, and its energies at those charges are given the same changes. Any other charge takes the change of the nearest one that was repeated.", "As the Fermi level rises through the gap, the defect's charge goes from +1 to 0. (+1/0) lies 1.34 eV above the valence-band top and 0.23 eV below the conduction-band bottom. No negative state was found to be stable in the gap.", "Counting from the valence-band top, the study from r²SCAN+rVV10's energies, in HSE06's gap of 1.6 eV, has (+1/0) shallow, about 0.031 eV from the conduction-band bottom by a hydrogen-like model.", "At a charge of +1, it has 4 Ge at 2.81 to 3.42 Å, where S had 4 Ge at 2.41 to 3.43 Å. At a charge of 0, with one unpaired electron, it has 6 Ge at 2.84 to 3.46 Å, where S had 6 Ge at 2.41 to 3.53 Å.", "The defect's own relaxation in DD-RSH-CAM gained 0.02 eV at +1 and 0.02 eV at 0. At a charge of 0 a carrier has a wide orbital, which in so small a cell gains up to 0.15 eV too much by exchange with itself, so it may be bound that much less.", "The following capture's numbers are only for information, and aren't settled, since a carrier has a wide orbital, which so small a cell confines. At a charge of 0 the defect can capture a hole from the valence-band top, which frees 1.34 eV. The atoms then move, by 2.1 amu^½ Å in mass-weighted distance, and give 0.13 eV to phonons, so the emission peaks at 1.21 eV. Of that relaxation, 0.05 eV is the correction for the cell's size, mostly for the ions' polarisation beyond it. The motion and its forces are only those within the cell. By the forces that set off that motion, the phonons' mean energy is 21 meV, and so the Huang–Rhys factor is 6.2. That makes the band 0.12 eV wide at half its height in the cold, and 0.20 eV at 300 K. The two states' parabolas cross 2.8 eV up, which is the classical barrier to capture without light. Any error in DD-RSH-CAM's gap passes into these energies."]}, "run_times": ["HSE06 single point, with a search for lower states, in our DFT code, 2 runs (64 atoms): 93 to 176 s each on 8 vCPUs (AMD EPYC).", "HSE06 relaxation, with a search for lower states, in our DFT code, 3 runs (64 atoms): 109 to 366 s each on 8 vCPUs (AMD EPYC).", "HSE06 band edges of the host in our DFT code, 2 runs (16 atoms): 18 to 26 s each on 16 vCPUs (AMD EPYC).", "HSE06 relaxation of the host's own cell in our DFT code (16 atoms): 64 s on 8 vCPUs (Intel Xeon).", "DD-RSH-CAM single point, with a search for lower states, in our DFT code, 2 runs (64 atoms): 124 to 337 s each on 8 vCPUs (AMD EPYC).", "DD-RSH-CAM relaxation, with a search for lower states, in our DFT code, 3 runs (64 atoms): 144 to 790 s each on 8 vCPUs (AMD EPYC, Intel Xeon).", "DD-RSH-CAM band edges of the host in our DFT code, 2 runs (16 atoms): 22 to 32 s each on 16 vCPUs (AMD EPYC).", "DD-RSH-CAM relaxation of the host's own cell in our DFT code (16 atoms): 215 s on 8 vCPUs (Intel Xeon).", "HSE06 single point of a reference in our DFT code, 2 runs (4 to 32 atoms): 17 to 44 s each on 8 vCPUs (AMD EPYC).", "r²SCAN+rVV10 single point, with a search for lower states, in our DFT code, 2 runs (64 atoms): 96 to 127 s each on 8 vCPUs (AMD EPYC, Intel Xeon).", "r²SCAN+rVV10 single point of a reference in our DFT code, 2 runs (4 to 32 atoms): 4 to 9 s each on 8 vCPUs (AMD EPYC, Intel Xeon)."]}